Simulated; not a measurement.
{"formula": "Pd2TiSn", "space_group": "I4/mmm", "property": "band gap", "method": {"name": "HSE06, without phonons or spin–orbit coupling", "program": "dft", "known_error": "In our tests HSE06 closed several narrow gaps, of up to 0.3 eV, and an optical one of 0.75 eV. A zero can also be false where the real crystal has a lower symmetry."}, "values": {"band_gap_eV": 0.0, "band_gap_with_spin_orbit_eV": null}, "structure": {"cell": {"a": 4.305, "c": 7.118}, "sites": [["Pd", "4d", 0, 0.5, 0.25], ["Ti", "2a", 0, 0, 0], ["Sn", "2b", 0, 0, 0.5]], "relaxed_in": "r²SCAN", "starting_structure": "a calculated one from the Alexandria database"}, "ground_state": {"method": "r²SCAN", "program": "dft", "energy_above_hull_meV_per_atom": 17, "band_gap_eV": 0.0, "band_gap_with_spin_orbit_eV": 0.0, "magnetic_order": "none"}, "notes_on_the_results": {"notes": ["HSE06 with spin–orbit coupling wasn't run, since so plain a metal would have no gap with it either."]}, "run_times": {"this_property": ["HSE06 single point with band energies (4 atoms, 245 k-points, bands at 8 k-points): 11 s on 16 vCPUs (Intel Xeon)."]}}